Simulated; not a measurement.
{"formula": "NaCuF3", "space_group": "P2_1/c", "property": "magnetic ordering temperature, exchange couplings and magnons", "method": {"name": "r²SCAN+U (U = 3 eV on Cu) fit to collinear orders' energies, with a classical Monte Carlo", "program": "The DFT code and UppASD 6.0.2", "known_error": "Our tests had too few crystals with such spins to give its error."}, "notes": ["The couplings are from the energies of collinear orders, with the relaxed crystal held. 24 runs were made, in cells of up to 40 atoms. The k-meshes have 24 to 40 points.", "The Curie–Weiss temperature is much rougher than an ordering temperature, and can have the wrong sign where couplings compete.", "With the same couplings, quantum spins S would have mean-field and Curie–Weiss temperatures (S + 1)/S times as large as these classical ones.", "With a U the couplings and magnons may still be too strong. Classical spins order too low, which can hide that in the temperature.", "An element's sites are numbered as they come in the structure.", "The remaining notes are on the crystal's structure and ground state.", "In our tests on five chlorides and bromides, the gap in r²SCAN with a U was up to 1.5 eV too narrow. We have tested no fluoride, whose gap may be several eV too narrow.", "r²SCAN+U can choose the wrong magnetic order, or give one to a crystal that really has none."], "structure": {"cell": {"a": 5.32, "b": 5.524, "c": 9.332, "beta": 122.14}, "sites": [["Na", "4e", 0.2173, 0.0631, 0.7396], ["Cu", "2a", 0, 0, 0], ["Cu", "2d", 0.5, 0, 0.5], ["F", "4e", 0.1338, 0.2088, 0.4481], ["F", "4e", 0.2222, 0.6907, 0.4327], ["F", "4e", 0.387, 0.0427, 0.2742]], "relaxed_in": "r²SCAN+U (U = 3 eV on Cu)", "starting_structure": "a calculated one from the Materials Project"}, "values": {"neel_temperature_K": null}, "ground_state": {"method": "r²SCAN+U", "program": "dft", "energy_above_hull_meV_per_atom": 0, "magnetic_order": "antiferromagnetic"}, "notes_on_the_results": {"notes": ["Without a U, this fit gave KCuF₃ five times its measured temperature, so with spins on Cu none of the figures below is given as a value.", "They are fitted to E = −Σ J e·e over pairs of unit vectors, so a positive J favours parallel spins. There are 15 couplings, out to 7.7 Å, which take in those of longer bonds. Of the couplings, 7 are too small to tell from none, and taken as none. The fit has no separate term for 2 bonds within that reach. The fit misses the energies by 0.02 meV per spin, where those energies span 14 meV per spin. The spins are Cu1 1.0 and Cu2 1.0 μB, by the orders' net moments.", "The chief couplings in meV, each with the first atom's number of such neighbours and how their spins lie: Cu1–Cu2 −3.48 (2 at 3.83 Å, opposed), −2.15 (2 at 3.83 Å, opposed), +1.12 (2 at 3.95 Å, parallel); Cu1–Cu1 −0.46 (2 at 5.32 Å, parallel), −0.90 (2 at 5.52 Å, parallel); Cu2–Cu2 −0.08 (2 at 5.32 Å, parallel), −0.07 (4 at 5.42 Å, opposed), −0.09 (4 at 5.59 Å, opposed).", "All of one atom's couplings add up to: Cu1 +10.8, Cu2 +14.0 meV. In such a sum each counts as positive where it favours this order. In the model, parallel spins lie 12 meV per spin above this order, with the structure held.", "In the model this order is stable against every small turn, so no spiral, canting or other order lies lower.", "In a classical Monte Carlo (UppASD) it orders at 32 K, against 48 K in mean field. The Curie–Weiss temperature is −42 K.", "Magnons, by UppASD's linear spin-wave theory without anisotropy: their band is 31 meV wide, and long waves travel at 8.4 km/s in the fastest direction and 6.5 in the slowest."]}, "run_times": {"this_property": ["r²SCAN+U single point, 22 runs (spin-polarised): from 12 s to 42 s (both of those: 40 atoms, 24 k-points) on 16 vCPUs (AMD EPYC), summing to 8.2 min.", "r²SCAN+U single point, 2 runs (20 atoms, 40 k-points, spin-polarised): 20 to 26 s each on 4 vCPUs (AMD EPYC).", "UppASD, classical Heisenberg Monte Carlo temperature scan with the model's ground state and spin waves (4 spins and 26 couplings per cell, supercells of some thousands of spins): 29 s on 16 vCPUs (AMD EPYC).", "Together these used 2.4 vCPU-hours."]}}